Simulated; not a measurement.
{"formula": "Sn5O6", "space_group": "P2_1/c", "property": "electronic permittivity and Born charges", "method": {"name": "HSE06 perturbation theory, with the ions held, on the structure from r²SCAN+rVV10", "program": "dft", "known_error": "In our tests of HSE06 on 19 crystals without moments, the electronic permittivity was typically 2% from the measured one, and at worst 35% too low."}, "notes": ["Those differ slightly, which adds to the error of any difference between the runs, and can by itself fail a check.", "The indices and the reflectance, at normal incidence, hold well below the gap and above the vibrations, and the polarisability is by Clausius and Mossotti's relation. A single permittivity is a mean over directions, and the single index and the reflectance follow from the mean electronic permittivity. The principal indices are listed lowest first, and the birefringence is their spread.", "Tensors have x along a and y in the plane of a and b, and a Born tensor is that of the atom at its site's listed position, with a row for each direction of the field. An element's sites are numbered in the structure's order.", "The structure's stability wasn't tested in HSE06.", "The values leave out spin–orbit coupling.", "The remaining notes are on the crystal's structure and ground state.", "The gap in r²SCAN+rVV10 is typically 20 to 30% too narrow, by our tests."], "caution": "Some of these results are doubtful; see the notes after them.", "structure": {"cell": {"a": 13.536, "b": 4.845, "c": 5.771, "beta": 91.93}, "sites": [["Sn", "2a", 0, 0, 0], ["Sn", "4e", 0.1954, 0.0015, 0.345], ["Sn", "4e", 0.4009, -0.0014, 0.8217], ["O", "4e", 0.0578, 0.1981, 0.2908], ["O", "4e", 0.1386, 0.6808, 0.5363], ["O", "4e", 0.4573, 0.1853, 0.1266]], "relaxed_in": "r²SCAN+rVV10", "starting_structure": "a calculated one from the Materials Project"}, "values": {"electronic_permittivity": 5.76, "refractive_index": 2.4, "principal_refractive_indices": [2.308, 2.439, 2.448], "birefringence": 0.14, "reflectance_below_the_gap": 0.169, "electronic_polarisability_Å3_per_formula_unit": 27.7, "electronic_permittivity_tensor": [[5.45, 0, 0.25], [0, 5.99, 0], [0.25, 0, 5.82]], "born_charges_e": [{"site": "Sn1", "mean": 4.63, "tensor": [[5.32, 0.63, 0.31], [0.13, 4.28, -1.0], [0.11, -0.48, 4.27]]}, {"site": "Sn2", "mean": 2.81, "tensor": [[3.12, -0.06, 0.3], [0.03, 2.67, -0.15], [0.36, -0.39, 2.65]]}, {"site": "Sn3", "mean": 2.74, "tensor": [[2.87, 0.06, 0.26], [-0.01, 2.72, -0.36], [0.22, -0.36, 2.62]]}, {"site": "O1", "mean": -2.47, "tensor": [[-3.12, 0.61, -0.31], [0.88, -2.19, -0.55], [-0.25, -0.5, -2.09]]}, {"site": "O2", "mean": -2.66, "tensor": [[-2.65, -0.59, -0.15], [-0.65, -2.64, 0.95], [-0.15, 1.38, -2.69]]}, {"site": "O3", "mean": -2.74, "tensor": [[-2.88, 0.65, -0.27], [1.25, -2.71, -1.02], [-0.24, -1.45, -2.63]]}]}, "ground_state": {"method": "r²SCAN+rVV10", "program": "dft", "energy_above_hull_meV_per_atom": 38, "magnetic_order": "none"}, "notes_on_the_results": {"notes": ["The field's k-mesh was a little too coarse. So HSE06's response is corrected by two thirds of the change that r²SCAN shows from that mesh to a converged one, since HSE06's electronic permittivity changed by about that share in our tests. Uncorrected, the mean electronic permittivity is 5.61.", "Light that passes straight through the layers has indices of 2.407 and 2.448, which differ by 0.041."]}, "run_times": {"this_property": ["HSE06 single point (22 atoms, 12 k-points): 29 s on 16 vCPUs (AMD EPYC).", "HSE06 DFPT permittivity and Born charges with their ground state (22 atoms, 12 k-points): 17 min on 16 vCPUs (AMD EPYC).", "r²SCAN DFPT permittivity and Born charges with their ground state (22 atoms, 12 k-points): 71 s on 16 vCPUs (AMD EPYC).", "r²SCAN DFPT permittivity and Born charges with their ground state (22 atoms, 40 k-points, further k-points of its own for the field's response): 54 s on 16 vCPUs (AMD EPYC).", "Together these used 5.3 vCPU-hours."]}}